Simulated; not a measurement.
{"formula": "C11H16ClNO2", "space_group": "P-1", "property": "Bader charges", "method": {"name": "r²SCAN+rVV10, with Bader's analysis of the density", "program": "our DFT code", "known_error": "In our tests on over 100 crystals, our DFT code's and VASP's mean charges of an element differed by 0.01 e in the median, and by about 0.3 e at most, in perchlorates, where our DFT code's match a calculation with all the electrons."}, "notes": ["Sites are numbered by element in the order of the structure's list, and are given only where an element's atoms differ by 0.05 e or more.", "A Bader charge is not an oxidation state: in a salt it's usually smaller, and in an alloy it also counts how the atoms share the space.", "Our own script averages the atoms' charges, and gives any maximum of the density on a bond between two like atoms of a non-metal or metalloid to those atoms.", "The remaining notes are on the crystal's structure and ground state.", "In a crystal of molecules, the gap in r²SCAN+rVV10 was typically 35 to 45% narrower than by G₀W₀ in our tests."], "caution": "The crystal's structure or ground state is in some doubt; see the notes after the results.", "values": {"mean_charges_e": {"C": 0.26, "H": 0.11, "O": -1.23, "N": -1.32, "Cl": -0.77}, "charges_of_unlike_sites_e": {"C1": 1.68, "C2": -0.02, "C3": 0.29, "C4": -0.06, "C5": 0.45, "C6": -0.04, "C7": 0.44, "C8": -0.01, "C9": 0.04, "C10": -0.01, "C11": 0.05, "H1": 0.07, "H2": 0.11, "H3": 0.1, "H4": 0.62, "H5": 0.06, "H6": 0.07, "H7": 0.12, "H8": 0.16, "H9": 0.1, "H10": 0.05, "H11": 0.12, "H12": 0.0, "H13": 0.02, "H14": 0.07, "H15": 0.02, "H16": 0.04}, "mean_basin_volumes_Å3": {"C": 9.0, "H": 5.8, "O": 16.6, "N": 10.8, "Cl": 34.2}}, "structure": {"cell": {"a": 7.047, "b": 9.09, "c": 9.258, "alpha": 77.06, "beta": 82.02, "gamma": 72.28}, "sites": [["C", "2i", 0.0342, 0.2231, 0.0663], ["C", "2i", 0.0384, 0.1775, 0.233], ["C", "2i", 0.0357, 0.6839, 0.6876], ["C", "2i", 0.3143, 0.8308, 0.4966], ["C", "2i", 0.3146, 0.4666, 0.779], ["C", "2i", 0.3473, 0.5433, 0.297], ["C", "2i", 0.3856, 0.6782, 0.6001], ["C", "2i", 0.4123, 0.3992, 0.3911], ["C", "2i", 0.426, 0.7708, 0.1081], ["C", "2i", 0.475, 0.7558, 0.9449], ["C", "2i", 0.4857, 0.6142, 0.2105], ["H", "2i", 0.0344, 0.4079, 0.2584], ["H", "2i", -0.002, 0.7216, 0.572], ["H", "2i", 0.0435, 0.9108, 0.7282], ["H", "2i", 0.1314, 0.1369, 0.8896], ["H", "2i", 0.1927, 0.1158, 0.2593], ["H", "2i", 0.191, 0.8331, 0.4355], ["H", "2i", 0.1889, 0.6042, 0.2919], ["H", "2i", 0.1963, 0.4221, 0.8428], ["H", "2i", 0.2632, 0.9295, 0.5558], ["H", "2i", 0.2663, 0.8245, 0.1286], ["H", "2i", 0.3082, 0.3438, 0.4636], ["H", "2i", 0.3658, 0.3, 0.0773], ["H", "2i", 0.3938, 0.6821, 0.9178], ["H", "2i", 0.4393, 0.8499, 0.4184], ["H", "2i", 0.4337, 0.8714, 0.872], ["H", "2i", 0.504, 0.8484, 0.1334], ["O", "2i", 0.0549, 0.6475, -0.0005], ["O", "2i", 0.1391, 0.1054, 1.0007], ["N", "2i", 0.2536, 0.6083, 0.6887], ["Cl", "2i", 0.1527, 0.1762, 0.6732]], "relaxed_in": "r²SCAN+rVV10", "starting_structure": "a measured one from the Crystallography Open Database"}, "ground_state": {"method": "r²SCAN+rVV10", "program": "our DFT code", "energy_above_hull_meV_per_atom": 136, "magnetic_order": "none"}, "notes_on_the_results": {"notes": ["The remaining notes are on the crystal's structure and ground state.", "Its volume ends 6% smaller and its cell's a ends 6% shorter than in the measured structure from which it began. The calculation leaves out thermal and zero-point expansion."]}, "run_times": {"this_property": ["Our DFT code, r²SCAN+rVV10 single point with Bader charges (62 atoms, 80 k-points): 42 s on 16 vCPUs (Intel Xeon)."]}}